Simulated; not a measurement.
{"formula": "Th(SeO3)(SeO4)", "space_group": "P2_1/c", "property": "spin–orbit splittings at the band edges", "method": {"name": "r²SCAN with spin–orbit coupling", "program": "dft", "known_error": "In our tests on 11 semiconductors with no atom heavier than tellurium, r²SCAN's split-off energies were typically 5% under the measured ones (in Carrier and Wei, arXiv:cond-mat/0403409), while its gaps are usually too narrow, and its spin splittings have had only one test against measurement (Sakano et al., arXiv:1205.3005)."}, "notes": ["The bands, and so the gap, were made self-consistent with spin–orbit coupling, with no atom moved.", "The crystal has an inversion, which with time reversal keeps every level twofold, so no band's spins are split.", "Coordinates of k are in the reciprocal axes of the conventional cell.", "The remaining notes are on the crystal's structure and ground state.", "The gap in r²SCAN is typically 20 to 30% too narrow, by our tests."], "structure": {"cell": {"a": 7.087, "b": 9.556, "c": 9.084, "beta": 103.36}, "sites": [["Th", "4e", 0.2083, 0.0399, 0.3655], ["Se", "4e", 0.1213, 0.6815, 0.5183], ["Se", "4e", 0.3283, 0.0949, 0.7483], ["O", "4e", 0.0449, 0.585, 0.3679], ["O", "4e", 0.0568, 0.2349, 0.9072], ["O", "4e", 0.1058, 0.0598, 0.6262], ["O", "4e", 0.252, 0.691, 0.9748], ["O", "4e", 0.269, 0.5885, 0.6483], ["O", "4e", 0.3367, 0.2286, 0.2554], ["O", "4e", 0.4495, 0.061, 0.6082]], "relaxed_in": "r²SCAN", "starting_structure": "a calculated one from the Materials Project"}, "values": {"r²SCAN_gap_without_the_coupling_eV": 4.78, "r²SCAN_gap_with_the_coupling_eV": 4.79, "valence_top_at": "near k = (0.21, 0, −0.21)", "conduction_bottom_at": "zone-boundary point k = (0.5, 0, 0)", "valence_spin_splitting_meV": 0, "valence_spin_splitting_coefficient_α_eV_Å": 0, "conduction_spin_splitting_meV": 0, "conduction_spin_splitting_coefficient_α_eV_Å": 0}, "ground_state": {"method": "r²SCAN", "program": "dft", "energy_above_hull_meV_per_atom": 0, "magnetic_order": "none"}, "notes_on_the_results": {"notes": ["Without the coupling, neither edge is a threefold level that lies clear of the other bands, so no split-off energy is given."]}, "run_times": {"this_property": ["r²SCAN+SOC single point with band energies (40 atoms, 20 k-points, with a search for the band edges over many further k-points): 57 s on 16 vCPUs (AMD EPYC)."]}}